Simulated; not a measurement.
{"title": "The resistivity that dilute O adds to MoSi2", "method": "Plane-wave PAW DFT in our DFT code, at 570 eV with a Fermi–Dirac smearing of 0.1 eV. In a small cell of 81 sites, r²SCAN relaxed each defect from one or more shaken starts with no symmetry, and the lowest end was searched for lower electronic and magnetic states in each functional but LAK, which is run without spin, and only where r²SCAN finds no moment. A moment that gains under 0.01 eV is dropped. That form, and up to two within 0.2 eV of it, were then relaxed with their symmetry held in a large cell of 225 sites at the crystal's own lattice, which chose between them. The resistivity is that of a lone defect in the infinite metal, to all orders in the large cell's self-consistent potential (on 3×3×3 k-points), and is averaged over its equivalent sites and orientations. One at.% is one defect for each 100 of the crystal's atoms. Between the sites, a separate search in that small cell began from the host's own relaxed interstitials, with the guest in the place of a neighbouring host atom. Up to five of its lowest new ends were further starts, and were ranked in the large cell too. One is taken if it's lower by about 0.02 eV or more. PBEsol, RPBE and LAK take the same structure, scaled to their own volume of the crystal. It's the cold, dilute limit, with no phonons, clusters or Kondo effect, and with no spin–orbit coupling unless that is named.", "our tests": "In our r²SCAN tests on about ten symmetric defects in six good metals, a denser mesh or a smearing of 0.04 eV changed the resistivity by at most 2%, and a cell of half the size by at most 4% (or 5% for one very weak scatterer). On 28 impurities' places, about twice as many fresh starts of the same kinds found nothing lower by more than about 0.01 eV, but other kinds of start often did. The functionals' spread is no bound on the error. Every guest between the sites also had a separate search, which began with it in a host atom's place. That found a lower form for about one in twelve, all in compounds, and their records give that form or tell of it. About half of all the guests between the sites also had a wider search in VASP, which led to a form lower than ours for about 4% of them, so some of the rest probably have one too. Where H, B, C, N, O, F, P, S, Cl or Ar stands for a host atom, it was also searched from farther off that site. That found a lower form or pair at about one site in five, as their records say. Other guests had that search only in a few roomy hosts. About 600 of the searched sites also had a wider search in VASP, which led to a still lower form or pair at about 4% of them, so some of the rest probably have one too.", "lab check": "This method passed its lab check on elemental metals. The main method differed from the measured residual resistivities of 67 solutes and vacancies, in 12 elemental metals, by 30% on average, where our limit for passing is 35%. The 6 vacancies were off by a factor of 1.6 on average (5 too high), and the 12 solutes in cobalt by a factor of 1.6 on average (11 too low). The worst was a magnetic solute, too low by a factor of 4.9 in r²SCAN, but within a quarter in three other functionals. The main method differed from 6 less certain values, among them Ru's only two, by a factor of 2.3 on average. We found no measurement for Rh, Ir or a compound.", "host": {"formula": "MoSi2", "structure": "C11b", "space group": "I4/mmm (139)", "a, b and c in r²SCAN, Å": [3.202, 3.202, 7.819]}, "defects": [{"defect": "O between the sites", "the added resistivity in the dilute limit, in µΩ·cm per at.%, as a mean over directions": {"r²SCAN": 43.7, "PBEsol": 42.0, "RPBE": 42.1, "LAK": 45.1}, "the methods' range, as % of their mean": 7, "that resistivity along each axis, in r²SCAN": {"a": 29.3, "c": 72.7}, "that resistivity from the small cell, in r²SCAN": {"relaxed": 42.9}, "the relaxed defect, in r²SCAN": {"nearest atoms' distances from it, Å (and those of their sites in the perfect crystal)": ["2 Si at 1.79 (1.65)", "2 Mo at 2.05 (1.82)"], "largest move of a host atom, Å": 0.22, "swelling of the crystal at a fixed number of sites, Å³, from the stress": 11.0, "Bader charge, e": -1.67, "host atoms' median Bader charges, e": {"Mo": 0.15, "Si": -0.08}}, "search": {"starts": 8, "of which ended in this form": 3, "next lowest ends, in r²SCAN": [{"eV higher, in the large cell": 0.19, "nearest atoms": {"Si": 2, "Mo": 1}, "shortest distance, Å": 1.6}, {"eV higher, in the large cell": 0.22, "nearest atoms": {"Si": 3, "Mo": 1}, "shortest distance, Å": 1.62}, {"eV higher, in the small cell": 0.42, "nearest atoms": {"Si": 2, "Mo": 2}, "shortest distance, Å": 1.74}]}, "doubts": ["Some of these results are doubtful; see the notes after them."], "notes_on_the_results": {"doubts": ["Defects add very much in this crystal, as they do in semimetals. The value is only the slope at vanishing concentration, with the pure, cold crystal's Fermi level. A whole at.% would shift and blur the bands, and may add far less, as it may at room temperature."]}}, {"defect": "O bound to a vacancy on the Mo site", "the added resistivity in the dilute limit, in µΩ·cm per at.%, as a mean over directions": {"r²SCAN": 85.9, "PBEsol": 89.5, "RPBE": 88.8, "LAK": 84.6}, "the methods' range, as % of their mean": 6, "that resistivity along each axis, in r²SCAN": {"a": 108.0, "c": 41.1}, "that resistivity from the small cell, in r²SCAN": {"relaxed": 87.2, "with the host's atoms left on their sites": 93.6}, "the relaxed defect, in r²SCAN": {"nearest atoms' distances from it, Å (and those of their sites in the perfect crystal)": ["1 Si at 1.69 (1.44)", "2 Si at 1.91 (2.03)"], "largest move of a host atom, Å": 0.25, "distance from the site's middle, Å": 1.27, "swelling of the crystal at a fixed number of sites, Å³, from the stress": 1.2, "Bader charge, e": -1.75, "host atoms' median Bader charges, e": {"Mo": 0.15, "Si": -0.08}}, "search": {"starts": 6, "of which ended in this form": 4, "next lowest ends, in r²SCAN": [{"eV higher, in the small cell": 1.05, "nearest atoms": {"Si": 2, "Mo": 1}, "shortest distance, Å": 1.76}]}, "doubts": ["Some of these results are doubtful; see the notes after them."], "notes_on_the_results": {"doubts": ["Defects add very much in this crystal, as they do in semimetals. The value is only the slope at vanishing concentration, with the pure, cold crystal's Fermi level. A whole at.% would shift and blur the bands, and may add far less, as it may at room temperature."]}}, {"defect": "O bound to a vacancy on the Si site", "the added resistivity in the dilute limit, in µΩ·cm per at.%, as a mean over directions": {"r²SCAN": 124.0, "PBEsol": 104.0, "RPBE": 111.0, "LAK": 160.0}, "the methods' range, as % of their mean": 45, "that resistivity along each axis, in r²SCAN": {"a": 111.0, "c": 149.0}, "that resistivity from the small cell, in r²SCAN": {"relaxed": 181.0, "with the host's atoms left on their sites": 282.0}, "the relaxed defect, in r²SCAN": {"nearest atoms' distances from it, Å (and those of their sites in the perfect crystal)": ["1 Si at 1.74 (1.77)"], "largest move of a host atom, Å": 0.1, "distance from the site's middle, Å": 0.86, "swelling of the crystal at a fixed number of sites, Å³, from the stress": 0.0, "Bader charge, e": -1.42, "host atoms' median Bader charges, e": {"Mo": 0.16, "Si": -0.08}}, "search": {"starts": 6, "of which ended in this form": 3, "next lowest ends, in r²SCAN": [{"eV higher, in the large cell": 0.2, "nearest atoms": {"Mo": 3, "Si": 4}, "shortest distance, Å": 2.27}, {"eV higher, in the small cell": 4.02, "nearest atoms": {"Si": 1, "Mo": 1}, "shortest distance, Å": 1.71}]}, "doubts": ["Some of these results are doubtful; see the notes after them."], "notes_on_the_results": {"doubts": ["Defects add very much in this crystal, as they do in semimetals. The value is only the slope at vanishing concentration, with the pure, cold crystal's Fermi level. A whole at.% would shift and blur the bands, and may add far less, as it may at room temperature.", "The small cell's value is 46% higher, so the large one's may not have converged.", "In r²SCAN, PBEsol, RPBE and LAK the program warns that the defect's disturbance fills the supercell."]}}], "where it sits": {"about": "Each place's energy over the lowest one's, in eV, with any host atom that it replaces returned to the crystal. Vibrations are left out, and this doesn't say how much dissolves. The energies depend on the host's chemical potentials, and are given at the two outer bounds, where one of its own point defects costs nothing. A compound that forms a second phase first can stop an eV or more short of either. A functional is left out if those defects lack it, or if in it they would form by themselves. A place that is lowest at both bounds is lowest at any composition, and otherwise these don't settle it.", "at the bound that is rich in Mo": {"between the sites": {"r²SCAN": 1.33, "PBEsol": 1.13, "RPBE": 1.24}, "bound to a vacancy on the Mo site": {"r²SCAN": 3.82, "PBEsol": 3.78, "RPBE": 3.55}, "bound to a vacancy on the Si site": {"r²SCAN": 0.0, "PBEsol": 0.0, "RPBE": 0.0}}, "at the bound that is rich in Si": {"between the sites": {"r²SCAN": 3.41, "PBEsol": 3.1, "RPBE": 3.05}, "bound to a vacancy on the Mo site": {"r²SCAN": 0.0, "PBEsol": 0.0, "RPBE": 0.0}, "bound to a vacancy on the Si site": {"r²SCAN": 5.03, "PBEsol": 4.85, "RPBE": 4.49}}, "halfway between those": {"between the sites": {"r²SCAN": 0.46, "PBEsol": 0.22, "RPBE": 0.37}, "bound to a vacancy on the Mo site": {"r²SCAN": 0.0, "PBEsol": 0.0, "RPBE": 0.0}, "bound to a vacancy on the Si site": {"r²SCAN": 0.6, "PBEsol": 0.53, "RPBE": 0.47}}}, "series": ["The resistivity of O between the sites in conductors for wiring (those whose own defects typically add over 60 µΩ·cm per at.%)", "The resistivity of foreign atoms between the sites of MoSi2", "The resistivity of O in place of an atom in conductors for wiring (those whose own defects typically add over 60 µΩ·cm per at.%)", "The resistivity of foreign atoms on the Mo site of MoSi2", "The resistivity of foreign atoms on the Si site of MoSi2"], "structures, in r²SCAN": {"crystal": {"primitive vectors, Å": [[0.0, -3.2017, 0.0], [-3.2017, 0.0, 0.0], [1.6009, -1.6009, -3.9094]], "atoms, Å": ["Mo 0 0 0", "Si -1.6009 -1.6009 -1.288", "Si 0 -3.2017 -2.6215"], "supercell, in primitive vectors": [[0, 5, 0], [-5, 0, 0], [-4, 4, 3]]}, "O between the sites": {"place in the crystal, Å": [0.0, -1.601, -3.04], "nearest atoms, from there": ["O 0 0 0", "Si 0 1.713 0.51", "Si 0 -1.713 0.51", "Mo 1.803 0 -0.966", "Mo -1.803 0 -0.966", "Si -1.756 0 1.843", "Si 1.756 0 1.843", "Si 0 1.572 -2.214", "Si 0 -1.572 -2.214", "Mo 0 -1.589 3.02", "Mo 0 1.589 3.02", "Si -3.23 1.61 0.428", "Si 3.23 1.61 0.428", "Si -3.23 -1.61 0.428", "Si 3.23 -1.61 0.428", "Mo 1.595 3.171 -0.857", "Mo -1.595 3.171 -0.857", "Mo 1.595 -3.171 -0.857", "Mo -1.595 -3.171 -0.857", "Si 1.629 0 -3.501", "Si -1.629 0 -3.501", "Si -1.643 -3.208 1.77", "Si 1.643 -3.208 1.77", "Si -1.643 3.208 1.77", "Si 1.643 3.208 1.77"]}, "O bound to a vacancy on the Mo site": {"place in the crystal, Å": [0.0, 0.0, 0.0], "nearest atoms, from there": ["O 0.354 0 -1.225", "Si 1.535 1.5 -1.226", "Si 1.535 -1.5 -1.226", "Si -1.525 1.527 1.236", "Si -1.525 -1.527 1.236", "Si 1.573 1.559 1.264", "Si 1.573 -1.559 1.264", "Si 0.002 0 2.624", "Si -1.691 1.684 -1.259", "Si -1.691 -1.684 -1.259", "Si -0.016 0 -2.873", "Mo -3.198 0 -0.002", "Mo -0.006 -3.203 0.005", "Mo -0.006 3.203 0.005", "Mo 3.254 0 0.023", "Si 0.024 3.168 -2.598", "Si 0.024 -3.168 -2.598", "Si 3.185 0 -2.599", "Si -3.19 0 -2.607", "Si -3.201 0 2.617", "Si -0.003 3.203 2.616", "Si -0.003 -3.203 2.616", "Si 3.217 0 2.622"]}, "O bound to a vacancy on the Si site": {"place in the crystal, Å": [-1.601, -1.601, -1.288], "nearest atoms, from there": ["O -0.486 0.486 -0.523", "Si 0.031 -0.031 2.494", "Mo -1.548 1.548 1.231", "Si -1.573 1.573 -1.336", "Si 1.597 -1.597 -1.315", "Si 1.611 1.63 -1.311", "Si -1.63 -1.611 -1.311", "Mo -0.006 0.006 -2.663", "Mo 1.642 -1.642 1.319", "Mo -1.666 -1.655 1.338", "Mo 1.655 1.666 1.338", "Si -0.007 -3.123 0.009", "Si 3.123 0.007 0.009", "Si 0.029 3.213 0.01", "Si -3.213 -0.029 0.01", "Si 0.015 3.195 2.576", "Si -3.195 -0.015 2.576", "Si 3.195 0.001 2.579", "Si -0.001 -3.195 2.579", "Mo -0.002 3.202 -2.621", "Mo -3.202 0.002 -2.621", "Mo 3.206 0.01 -2.618", "Mo -0.01 -3.206 -2.618", "Si -1.586 1.586 3.886", "Si -3.174 3.174 -0.011", "Si 1.58 -1.58 -3.902"]}}, "run_times": ["r²SCAN relaxation of the perfect crystal in our DFT code (3 atoms): 12 s on 8 vCPUs (AMD EPYC).", "r²SCAN relaxations from several starts, without symmetry, in our DFT code, 4 runs (81 to 82 atoms): 678 to 1,357 s each on 16 vCPUs (AMD EPYC, Intel Xeon).", "r²SCAN relaxation in our DFT code, 6 runs (225 to 226 atoms): 416 to 1,705 s each on 16 vCPUs (AMD EPYC, Intel Xeon).", "r²SCAN search for lower electronic states in our DFT code, 3 runs (81 to 82 atoms): 343 to 487 s each on 16 vCPUs (AMD EPYC).", "PBEsol stresses of the perfect crystal, for its volume, in our DFT code (3 atoms): 15 s on 8 vCPUs (AMD EPYC).", "PBEsol search for lower electronic states in our DFT code, 3 runs (81 to 82 atoms): 136 to 161 s each on 16 vCPUs (AMD EPYC).", "RPBE stresses of the perfect crystal, for its volume, in our DFT code (3 atoms): 17 s on 8 vCPUs (AMD EPYC).", "RPBE search for lower electronic states in our DFT code, 3 runs (81 to 82 atoms): 139 to 171 s each on 16 vCPUs (AMD EPYC).", "r²SCAN residual resistivity in our DFT code, 8 runs (81 to 226 atoms): 100 to 515 s each on 16 vCPUs (AMD EPYC).", "PBEsol residual resistivity in our DFT code, 3 runs (225 to 226 atoms): 223 to 419 s each on 16 vCPUs (AMD EPYC).", "RPBE residual resistivity in our DFT code, 3 runs (225 to 226 atoms): 229 to 307 s each on 16 vCPUs (AMD EPYC).", "LAK stresses of the perfect crystal, for its volume, in our DFT code (3 atoms): 19 s on 8 vCPUs (AMD EPYC).", "LAK residual resistivity in our DFT code, 3 runs (225 to 226 atoms): 302 to 391 s each on 16 vCPUs (AMD EPYC).", "r²SCAN single point on the perfect supercell in our DFT code, 2 runs (81 to 225 atoms): 13 to 27 s each on 16 vCPUs (AMD EPYC).", "PBEsol single point on the perfect supercell in our DFT code (225 atoms): 24 s on 16 vCPUs (AMD EPYC).", "RPBE single point on the perfect supercell in our DFT code (225 atoms): 25 s on 16 vCPUs (AMD EPYC).", "r²SCAN stresses of the perfect crystal, for its volume, in our DFT code (3 atoms): 15 s on 8 vCPUs (AMD EPYC)."]}